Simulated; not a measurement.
{"formula": "Ba2BiInO6", "space_group": "Fm-3m", "property": "pair of antisites", "of": {"defect": "two of Ba, Bi and In on each other's sites", "charge": 0}, "method": {"name": "r²SCAN supercell, relaxed in a fixed cell", "program": "dft", "known_error": "It wasn't checked against measurement; in our tests larger cells changed it by up to 0.52 eV, and may change it by more where the two atoms aren't neighbours or leave their sites."}, "notes": ["Only the neutral defect was calculated, though in a crystal with a gap a charged one may cost less.", "The values leave out spin–orbit coupling.", "The remaining notes are on the crystal's structure and ground state.", "The ground state's two gaps alone don't show whether spin–orbit coupling has inverted the bands.", "The gap of an oxide of Zn, Cd, In or tetravalent Sn in r²SCAN is often half the real one."], "structure": {"cell": {"a": 8.463}, "sites": [["Ba", "8c", 0.25, 0.25, 0.25], ["Bi", "4a", 0, 0, 0], ["In", "4b", 0.5, 0.5, 0.5], ["O", "24e", 0.247, 0, 0]], "relaxed_in": "r²SCAN", "starting_structure": "a calculated one from the Materials Cloud three-dimensional crystals database, as copied in the data set Massive Atomic Diversity"}, "values": {"energy_to_exchange_two_nearby_atoms_eV": null}, "ground_state": {"method": "r²SCAN", "program": "dft", "energy_above_hull_meV_per_atom": 0, "magnetic_order": "none"}, "notes_on_the_results": {"notes": ["Its energy isn't settled. The crystal itself has a lower form, into which the defect lets it relax. With both atoms back on their own sites, the supercell of 60 atoms relaxes to 5 meV per atom under the crystal, or 0.29 eV in all. There O has moved furthest, by 0.27 Å, and to within 0.1 Å the space group is C2/m. In a metal, so small a gain may come from the sampling of k-points. In a supercell of 60 atoms that repeats every 10.4 Å, the calculation gave 0.87 eV for the exchange of Bi–In (4.23 Å). The swap is set against the supercell relaxed without it, which lies 0.29 eV under the undistorted crystal. A lone swap's energy in this crystal may be very different, so nothing here counts as a value. A learned potential (PET-OMat) finds the crystal itself ready to distort, as DFT does, so DFT started from the undistorted crystal. Other minima weren't looked for, and one may be lower."]}, "run_times": {"this_property": ["The learned potential PET-OMat, relaxations of a supercell with an antisite pair (60 atoms, 3 defect positions): 45 s on 16 vCPUs (AMD EPYC).", "r²SCAN relaxation in a fixed cell, 4 runs (60 atoms, 3×3×3 k-mesh): from 76 s (12 steps) to 3.0 min (9 steps) on 16 vCPUs, summing to 8.2 min.", "r²SCAN single point, 2 runs (10 atoms): 7 s (162 k-points) and 2.2 min (1,080 k-points) on 4 vCPUs (AMD EPYC).", "r²SCAN single point, 2 runs (60 atoms, 180 k-points): 4.1 to 5.4 min each on 16 vCPUs.", "Together these used 5.1 vCPU-hours.", "Its runs, timed or not, include those on the perfect crystal."]}}